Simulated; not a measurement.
{"formula": "HfCo6Zn6", "space_group": "Immm", "property": "relaxed structure and formation energy", "method": {"name": "r²SCAN", "program": "dft", "known_error": "On magnetic metals in our tests, it missed measured formation enthalpies by 0.08 eV per atom and volumes by 2% on average. Its competing phases and elements may have used any of our builds. Put on one zero, their energies agreed within 0.13 meV per atom in nine of ten, but about one magnetic run in fifty ended in another state."}, "notes": ["A learned potential took the relaxation's first steps, and DFT finished it. No distortion of lower symmetry was looked for, except any that an order of spins or orbitals brings, so the crystal may be unstable against one.", "The values with spin–orbit coupling rest on a further run, with no atom moved and the spins started along c. All the others leave it out.", "The hull is built from a list of measured and predicted phases of these elements, in the same method. Most of those were relaxed by a learned potential and then loosely by DFT, which in a few left the potential's cell as it was.", "In our tests the cohesive energies of 22 transition metals missed by 0.4 eV per atom on average, and a compound carries its elements' errors in proportion.", "The states at the Fermi level are averaged over about 0.1 eV.", "A label such as Co1 counts that element's sites, in the structure's order.", "The formation energy is relative to hcp Hf, ferromagnetic fcc Co (lower in r²SCAN than its usual form) and hcp Zn.", "Our list of phases has no other structure of this formula, so none was compared.", "r²SCAN puts the magnetic metals Cr, Fe and Co too low in energy beside many of their compounds, so one that has been made can seem unstable, most of all where that element is among its competing phases. In our tests, the formation energies of CoSb, Co₂P, Zr₂Co, HfCo₂, FeGe, FeSi and Cr₃Si lay about 0.1 to 0.2 eV per atom above measured ones, but those of Pt's alloys with Cr or Fe (CrPt₃, FePt, FePt₃ and Fe₃Pt) lay about as far below.", "r²SCAN can give a metal moments that are too large, or that the real one lacks, and can choose the wrong order."], "structure": {"cell": {"a": 4.805, "b": 8.423, "c": 8.372}, "sites": [["Hf", "2a", 0, 0, 0], ["Co", "4h", 0, 0.2673, 0.5], ["Co", "8k", 0.25, 0.25, 0.25], ["Zn", "4g", 0, 0.3356, 0], ["Zn", "4i", 0, 0, 0.3472], ["Zn", "4j", 0.5, 0, 0.1937]], "relaxed_in": "r²SCAN", "before_relaxation": {"source": "a calculated one from the Alexandria database", "space_group": "Immm", "cell": {"a": 4.847, "b": 8.424, "c": 8.431}, "sites": [["Hf", "2a", 0, 0, 0], ["Co", "4h", 0, 0.2719, 0.5], ["Co", "8k", 0.25, 0.25, 0.25], ["Zn", "4g", 0, 0.3361, 0], ["Zn", "4i", 0, 0, 0.3474], ["Zn", "4j", 0.5, 0, 0.1949]]}}, "values": {"formation_energy_eV_per_atom": -0.097, "energy_above_hull_meV_per_atom": 26, "cohesive_energy_eV_per_atom": 3.45, "band_gap_eV": 0.0, "states_at_fermi_level_per_eV_per_atom": 0.42, "unenhanced_sommerfeld_coefficient_mJ_per_K2_per_mol_of_atoms": 0.99, "density_g_per_cm3": 9.06, "volume_Å3_per_atom": 13.03, "magnetic_order": "ferromagnetic", "kind_of_order_is_decided_in_this_method": true, "net_moment_μB_per_formula_unit": 9.41, "formation_energy_with_spin_orbit_eV_per_atom": -0.097, "band_gap_with_spin_orbit_eV": 0.0, "states_at_fermi_level_with_spin_orbit_per_eV_per_atom": 0.43, "dimensions_of_bonding": 3, "is_polar": false, "nearest_neighbours_Å": {"Co–Co": 2.4, "Co–Zn": 2.47, "Hf–Zn": 2.83}, "neighbours": {"Hf": "8 Zn (2 at 2.83, 4 at 2.90 and 2 at 2.91 Å) and 12 Co (4 at 3.10 and 8 at 3.20 Å)", "Co1": "4 Co at 2.42 Å, 6 Zn (2 at 2.54, 2 at 2.55 and 2 at 2.59 Å) and 2 Hf at 3.10 Å [distorted icosahedron]", "Co2": "4 Co (2 at 2.40 and 2 at 2.42 Å), 6 Zn (2 at 2.47, 2 at 2.52 and 2 at 2.56 Å) and 2 Hf at 3.20 Å [icosahedron]", "Zn1": "6 Co (4 at 2.52 and 2 at 2.55 Å), 7 Zn (1 at 2.77, 2 at 2.91 and 4 at 3.05 Å) and 1 Hf at 2.83 Å", "Zn2": "6 Co (4 at 2.56 and 2 at 2.59 Å), 7 Zn (1 at 2.56, 2 at 2.72 and 4 at 3.05 Å) and 1 Hf at 2.91 Å", "Zn3": "6 Co (4 at 2.47 and 2 at 2.54 Å), 4 Zn (2 at 2.72 and 2 at 2.91 Å) and 2 Hf at 2.90 Å"}, "lowest_mixture_of_other_formulas": [{"formula": "Co2Zn3", "space_group": "P4_132", "share_of_atoms": 0.702, "formation_energy_eV_per_atom": -0.069, "structure_is_from": "our own calculations"}, {"formula": "Hf6Co23", "space_group": "Fm-3m", "share_of_atoms": 0.177, "formation_energy_eV_per_atom": -0.211, "structure_is_from": "the Materials Project"}, {"formula": "HfCoZn", "space_group": "Cmcm", "share_of_atoms": 0.121, "formation_energy_eV_per_atom": -0.308, "structure_is_from": "Alexandria"}], "energy_above_that_mixture_meV_per_atom": 26}, "run_times": {"relaxation_and_ground_state": ["The learned potential PET-OMat, first guess at the structure, which DFT may not use (13 atoms): 8 s on 4 vCPUs (AMD EPYC).", "r²SCAN single point, 4 runs (13 atoms): from 22 s (180 k-points, light settings) to 46 s (180 k-points, spin-polarised, light settings) on 4 vCPUs (Intel Xeon), summing to 2.3 min.", "r²SCAN single point, 12 runs (spin-polarised): from 7 s (13 atoms, 256 k-points, light settings) to 71 s (26 atoms, 250 k-points) on 16 vCPUs, summing to 6.7 min.", "r²SCAN relaxation, 3 runs (spin-polarised): from 27 s (13 atoms, 256 k-points, 5 steps) to 1.8 min (26 atoms, 128 k-points, 6 steps) on 16 vCPUs (Intel Xeon), summing to 3.2 min.", "r²SCAN single point with band energies (13 atoms, 500 k-points, bands at 228 k-points, spin-polarised): 37 s on 16 vCPUs (Intel Xeon).", "r²SCAN single point with density of states (13 atoms, 144 k-points, 1,152-point k-mesh for the density of states, spin-polarised): 38 s on 16 vCPUs (Intel Xeon).", "r²SCAN+SOC single point with density of states (13 atoms, 144 k-points, 1,152-point k-mesh for the density of states): 2.6 min on 16 vCPUs (Intel Xeon).", "Together these used 3.8 vCPU-hours."]}}